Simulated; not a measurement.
{"material": "amorphous SnO₂", "defect": "interstitial Cu", "method": "These results are calculated by density functional theory, in the hybrid HSE06 unless a key names another functional. The film is modelled by 6 periodic cells, with no surface, which were chosen from 8 for a low energy and a wide gap. First the learned potential PET-MAD-S 1.6 quenched them from the melt at about 60 K/ps, with springs to keep hot anions from pairing. r²SCAN then aged each by keeping whichever of over 100 local disturbances lowered it, and r²SCAN+rVV10 relaxed it to zero stress. Plain r²SCAN then relaxed its atoms once more. Each site is a random hollow of a cell. The film only relaxes about the defect, and isn't melted or annealed with it, so an impurity that was there during growth may be bonded otherwise. The search can move the defect by a bond or more, and to another place at each charge. Our plane-wave PAW DFT code relaxed each charge at fixed volume and spin, first in r²SCAN (500 eV) from distorted starts and from the neighbouring charges' structures, and then in HSE06 (450 eV) from the best of those, at the k-point (¼, ¼, ¼), with Γ too for the band edges. Spin–orbit coupling and zero-point motion are left out. Charged cells have Kumagai and Oba's correction, and vertical levels that of Gake et al., both in our own code, with the film's dielectric constants from perturbation theory in r²SCAN, at Γ in one to three of its cells.", "known_error": "In our tests, mostly on vacancies, H and main-group guests in oxides and nitrides, a site's thermodynamic level in HSE06 moved by 0.05 eV in VASP at the same structures (root mean square), by 0.2 in a cell four times as large, and by 0.2 with 60% more starts, which moved a mean of six sites by 0.1. Most hardly moved, and a few by 1 eV or more. Those starts moved HSE06's vertical levels by 0.4 eV, and formation energies in both HSE06 and r²SCAN by 0.2, apart from two sites in Si₃N₄. Where we compared them, HSE06's gaps of such cells lay from about 1.5 eV under measured ones (SiO₂ and AlN) to about 1 over (Nb₂O₅), so whether a level near an edge is in a real film's gap isn't settled.", "check_against_measurements": "In HSE06, eleven vertical levels in amorphous oxides were 0.9 eV from measured absorption, photoemission and detrapping energies (root mean square), which misses our bar of 0.6, though an absorption also has the attraction that these leave out. The error in a change was 1.2 eV, against 2.1 for predicting none. HSE06's thermodynamic levels in two silicate glasses failed against redox potentials in melts: under 80% of pairs were in order, and changes were worse than predicting none. A melt compensates each charge and these cells don't, and the errors follow the defect's charge, by about 1 eV for each unit.", "definitions": "A level is the Fermi level at which two relaxed charges are equal in energy, whatever barrier lies between them. A vertical level keeps the atoms of its first charge, and has no attraction between electron and hole. Each method's edges are its own highest filled and lowest empty levels of the same cell with nothing added. They can be tail states, and they and the film's own traps can lie on the miscoordinated atoms that a fast quench leaves. U is the level at which a charge gains an electron less that at which it loses one. It is given only at sites where every carrier is on or beside the defect, and the spin on the Cu changes in both steps with no bond between anions made or broken, so its mean needn't be the difference of the mean levels. A carrier counts as spread if under about half of it lies in a sphere of 15 atoms' volume. So small a cell can't hold a shallow, hydrogen-like state. A state with no unpaired electron is spin-restricted. Each method has its own state of each charge, which is the lowest that it found, except that one with a spread carrier has to be 0.7 eV lower to count, and one with a carrier trapped elsewhere 0.5 eV. Charges that weren't tried can be lower, as the film itself can trap further carriers. A bond is any contact within 0.45 Å of the covalent radii's sum that no third atom bridges at over 80°. Formation energies have the Fermi level at the method's own valence edge, and exchange atoms with fcc Cu. They leave out what the glass itself gained, where undoing the defect shows a gain. If the Cu held all the change, its formal valence would be the charge. An atom's spin or share is that in its Voronoi cell.", "charges_tried": ["+3", "+2", "+1", "0", "−1"], "site": "5 of 6", "place_angstrom": [5.48, 6.29, 10.14], "the_host_cells_atoms_by_number_of_bonds_in_r2scan": {"O": {"2": 4, "3": 64, "4": 2}, "Sn": {"5": 5, "6": 27, "7": 3}}, "structure_before_relaxing_made_from_the_r2scan_host": {"lattice_angstrom": [[10.999, 0.039, -0.393], [0.041, 11.011, -0.173], [-0.396, -0.174, 11.246]], "positions_angstrom": {"O1": [5.16, 1.58, 5.37], "O2": [10.56, 9.31, 7.0], "O3": [10.29, 1.19, 9.83], "O4": [6.79, 6.01, 6.12], "O5": [5.64, 6.59, 3.9], "O6": [10.06, 11.08, 2.39], "O7": [3.19, 2.37, 7.11], "O8": [4.18, -0.29, 0.01], "O9": [5.4, 4.5, 10.66], "O10": [1.7, 9.64, 9.45], "O11": [12.05, 3.11, 1.48], "O12": [3.47, 4.23, 0.75], "O13": [0.71, -0.47, 5.61], "O14": [5.01, 7.01, 1.04], "O15": [10.18, 3.04, 3.73], "O16": [3.31, -0.36, 6.26], "O17": [2.47, 1.65, 10.65], "O18": [0.28, 3.88, 10.77], "O19": [10.92, 8.22, 2.92], "O20": [6.05, 0.03, 3.62], "O21": [4.63, 1.61, 9.23], "O22": [2.58, 7.55, 3.49], "O23": [3.5, 5.84, 5.89], "O24": [7.61, 5.75, 9.21], "O25": [5.0, 4.12, 6.96], "O26": [7.13, 2.93, 7.79], "O27": [7.72, 1.89, 2.9], "O28": [1.8, 4.01, 5.3], "O29": [8.83, 4.14, 5.63], "O30": [1.65, 6.18, 11.36], "O31": [4.66, 9.42, 1.79], "O32": [8.1, 6.83, 0.45], "O33": [9.49, 3.71, 8.27], "O34": [7.95, 8.96, 8.23], "O35": [3.22, 4.44, 9.3], "O36": [4.24, 3.69, 3.84], "O37": [2.08, 5.08, 2.97], "O38": [7.77, 4.01, 1.56], "O39": [9.13, 8.02, 5.48], "O40": [1.6, 7.79, 5.93], "O41": [6.19, 11.22, 7.11], "O42": [0.93, 4.31, 7.7], "O43": [1.56, 1.57, 4.4], "O44": [6.83, 9.16, 5.61], "O45": [9.15, 0.39, 7.73], "O46": [7.7, 10.98, 0.9], "O47": [7.83, 8.57, 2.98], "O48": [0.97, 6.83, 8.59], "O49": [8.4, 6.04, 3.49], "O50": [4.33, 9.01, 4.5], "O51": [-0.01, 5.86, 5.43], "O52": [10.19, 6.53, 10.22], "O53": [1.21, 0.37, 1.1], "O54": [1.89, 8.91, 0.87], "O55": [4.59, 9.71, 8.84], "O56": [9.59, 6.15, 7.47], "O57": [-0.06, 1.91, 6.45], "O58": [7.27, 0.79, 9.9], "O59": [8.19, 2.99, 10.65], "O60": [1.47, 0.69, 8.34], "O61": [5.68, 2.21, 1.03], "O62": [6.97, 8.93, -0.85], "O63": [1.99, 10.18, 3.09], "O64": [9.65, 8.79, 0.7], "O65": [3.67, 1.5, 2.64], "O66": [10.3, 5.55, 1.67], "O67": [3.43, 7.5, 10.03], "O68": [6.59, 3.73, 4.27], "O69": [8.82, 11.02, 4.71], "O70": [10.29, 9.07, 9.7], "Sn71": [8.4, 3.98, 3.48], "Sn72": [6.51, 10.19, 8.89], "Sn73": [2.29, 9.3, 4.84], "Sn74": [1.85, 6.11, 4.68], "Sn75": [5.34, 10.54, 5.31], "Sn76": [7.97, 4.87, 7.37], "Sn77": [5.09, 8.84, -0.18], "Sn78": [0.31, 9.62, 1.94], "Sn79": [-0.17, 5.15, 9.22], "Sn80": [7.42, 7.38, 4.67], "Sn81": [8.59, 1.99, 8.88], "Sn82": [2.4, 3.07, 3.42], "Sn83": [10.82, 3.91, 5.6], "Sn84": [-0.12, -0.47, 9.06], "Sn85": [3.07, -0.22, 1.71], "Sn86": [10.83, 7.4, 6.47], "Sn87": [3.59, 5.68, 10.91], "Sn88": [5.25, 4.98, 5.13], "Sn89": [5.58, 2.09, 3.35], "Sn90": [7.99, 10.62, 2.82], "Sn91": [7.33, 4.84, 11.03], "Sn92": [1.1, 7.9, 10.33], "Sn93": [2.93, 4.38, 7.31], "Sn94": [3.11, 0.05, 9.41], "Sn95": [8.58, 7.84, 10.12], "Sn96": [8.66, 9.8, 6.38], "Sn97": [4.52, 3.03, -0.44], "Sn98": [9.34, 7.26, 2.1], "Sn99": [-0.47, 0.97, 4.65], "Sn100": [4.43, 7.76, 2.85], "Sn101": [1.85, 1.08, 6.4], "Sn102": [1.06, 2.13, 0.14], "Sn103": [5.31, 2.14, 7.32], "Sn104": [7.63, 1.91, 0.76], "Sn105": [12.01, 5.13, 0.87], "Cu106": [5.48, 6.29, 10.14]}}, "gap_in_hse06_ev": 2.3, "gap_in_r2scan_ev": 1.23, "levels": [{"charges": "+3/+2", "above_valence_edge_in_hse06_ev": 0.36, "below_conduction_edge_in_hse06_ev": 1.94, "above_valence_edge_in_r2scan_ev": 0.04}, {"charges": "+2/+1", "above_valence_edge_in_hse06_ev": 2.66, "below_conduction_edge_in_hse06_ev": -0.37, "above_valence_edge_in_r2scan_ev": 1.85, "notes_on_hse06": ["Here it lies above the conduction edge, so charge +1 is at best metastable."]}, {"charges": "+1/0", "above_valence_edge_in_hse06_ev": null, "below_conduction_edge_in_hse06_ev": null, "notes_on_hse06": ["Here there is no value, as a carrier is spread over the cell at charge 0."]}, {"charges": "0/−1", "above_valence_edge_in_hse06_ev": null, "below_conduction_edge_in_hse06_ev": null, "notes_on_hse06": ["Here there is no value, as a carrier is spread over the cell at charge 0 and −1."]}], "vertical_levels": [{"from_charge": "+3", "to_charge": "+2", "above_valence_edge_in_hse06_ev": 1.46, "below_conduction_edge_in_hse06_ev": 0.84}, {"from_charge": "+2", "to_charge": "+3", "above_valence_edge_in_hse06_ev": -0.66, "below_conduction_edge_in_hse06_ev": 2.96, "notes_on_hse06": ["Here it lies within the valence band."]}, {"from_charge": "+1", "to_charge": "+2", "above_valence_edge_in_hse06_ev": 0.2, "below_conduction_edge_in_hse06_ev": 2.1}], "u_by_charge_in_hse06_ev": {"+2": 2.31}, "states_in_hse06": [{"charge": "+3", "unpaired_electrons": 0, "carriers": "on or beside the defect", "lowest_of_the_charges_tried_at_fermi_levels": "below 0.36 eV", "formation_energy_in_r2scan_ev": -3.06, "correction_included_in_hse06_ev": 1.57, "bonds_of_the_added_Cu": "O at 1.78, O at 1.79, O at 1.83, O at 1.92 Å", "other_minima": [{"uncorrected_energy_over_this_in_hse06_ev": 0.18, "unpaired_electrons": 2, "carriers": "some trapped elsewhere in the film"}], "unpaired_electrons_tried_in_either_method": [0, 2], "starts": {"HSE06": 2, "r²SCAN": 19}, "largest_force_ev_per_angstrom": 0.028, "relaxed_positions_of_atoms_that_moved_over_0.15_angstrom": {"O6": [10.12, 10.96, 2.45], "O9": [5.24, 4.57, 10.66], "O19": [10.97, 7.97, 2.8], "O24": [7.07, 5.12, 9.02], "O25": [5.06, 4.21, 7.08], "O26": [7.16, 2.76, 7.61], "O29": [8.83, 4.03, 5.52], "O30": [1.42, 6.15, 11.22], "O32": [7.98, 6.91, 0.4], "O35": [3.49, 4.82, 9.01], "O48": [0.79, 6.81, 8.68], "O52": [9.41, 6.12, 9.97], "O56": [9.53, 6.02, 7.35], "O59": [8.38, 2.93, 10.65], "O66": [10.13, 5.52, 1.26], "O70": [10.36, 8.92, 9.69], "Sn76": [7.97, 4.7, 7.21], "Sn87": [3.46, 5.77, 11.0], "Sn91": [8.12, 4.91, 11.1], "Sn92": [1.25, 7.99, 10.29], "Sn93": [2.85, 4.38, 7.13], "Sn95": [8.54, 8.05, 10.19], "Sn97": [4.5, 2.95, -0.25], "Cu106": [5.32, 4.79, 8.89]}}, {"charge": "+2", "unpaired_electrons": 1, "carriers": "on or beside the defect", "lowest_of_the_charges_tried_at_fermi_levels": "above 0.36 eV", "formation_energy_in_r2scan_ev": -3.02, "correction_included_in_hse06_ev": 0.8, "bonds_of_the_added_Cu": "O at 1.87, O at 1.90, O at 1.92, O at 2.08 Å", "atoms_with_most_spin": [{"atom": "Cu106", "spin": 0.7}, {"atom": "O9", "spin": 0.11, "from_the_added_atom_angstrom": 1.9, "bonds": "Cu at 1.90, Sn at 2.04, Sn at 2.12 Å"}], "other_minima": [{"uncorrected_energy_over_this_in_hse06_ev": 1.16, "unpaired_electrons": 1}], "unpaired_electrons_tried_in_either_method": [1], "starts": {"HSE06": 2, "r²SCAN": 11}, "largest_force_ev_per_angstrom": 0.024, "relaxed_positions_of_atoms_that_moved_over_0.15_angstrom": {"O9": [5.19, 4.49, 10.75], "O12": [3.25, 4.27, 0.69], "O14": [4.87, 7.06, 1.05], "O19": [10.96, 7.99, 2.8], "O24": [7.19, 5.19, 9.08], "O26": [7.15, 2.78, 7.64], "O30": [1.42, 6.15, 11.19], "O35": [3.44, 4.91, 8.99], "O37": [1.92, 5.07, 2.97], "O38": [7.89, 4.01, 1.47], "O46": [7.82, 11.07, 0.91], "O48": [0.81, 6.83, 8.66], "O52": [9.51, 6.16, 10.02], "O56": [9.55, 6.03, 7.36], "O59": [8.41, 2.91, 10.65], "O66": [10.15, 5.51, 1.26], "O70": [10.38, 8.93, 9.69], "Sn76": [7.99, 4.72, 7.25], "Sn91": [8.13, 4.91, 11.04], "Sn92": [1.27, 7.99, 10.28], "Sn93": [2.87, 4.4, 7.15], "Sn95": [8.56, 8.04, 10.18], "Sn97": [4.5, 2.96, -0.22], "Cu106": [5.36, 4.86, 8.9]}}, {"charge": "+1", "unpaired_electrons": 0, "carriers": "on or beside the defect", "formation_energy_in_r2scan_ev": -1.17, "correction_included_in_hse06_ev": 0.31, "bonds_of_the_added_Cu": "O at 1.89, O at 1.92 Å", "other_minima": [{"uncorrected_energy_over_this_in_hse06_ev": 0.02, "unpaired_electrons": 2, "carriers": "some away from the defect"}, {"uncorrected_energy_over_this_in_hse06_ev": 0.24, "unpaired_electrons": 0}, {"uncorrected_energy_over_this_in_hse06_ev": 1.17, "unpaired_electrons": 2, "carriers": "some away from the defect"}], "unpaired_electrons_tried_in_either_method": [0, 2], "starts": {"HSE06": 4, "r²SCAN": 14}, "largest_force_ev_per_angstrom": 0.019, "relaxed_positions_of_atoms_that_moved_over_0.15_angstrom": {"O14": [4.82, 7.06, 1.07], "O24": [7.37, 5.59, 9.08], "O30": [1.68, 6.27, 11.17], "O52": [10.08, 6.69, 10.09], "O62": [6.98, 9.09, -0.75], "O66": [10.48, 5.68, 1.51], "O67": [4.15, 7.29, 9.77], "O70": [10.17, 9.29, 9.76], "Sn92": [0.79, 7.96, 10.35], "Sn95": [8.53, 8.08, 10.21], "Sn105": [12.21, 5.15, 0.82], "Cu106": [5.76, 6.58, 9.01]}}, {"charge": "0", "unpaired_electrons": 1, "carriers": "some spread over the cell", "bonds_of_the_added_Cu": "O at 1.90, O at 1.92 Å", "atoms_with_most_spin": [{"atom": "Sn95", "spin": 0.06, "from_the_added_atom_angstrom": 3.4, "bonds": "O at 2.03, O at 2.08, O at 2.09, O at 2.14, O at 2.17, O at 2.27 Å"}], "unpaired_electrons_tried_in_either_method": [1], "starts": {"HSE06": 3, "r²SCAN": 16}, "largest_force_ev_per_angstrom": 0.014, "relaxed_positions_of_atoms_that_moved_over_0.15_angstrom": {"O14": [4.84, 7.05, 1.08], "O24": [7.37, 5.59, 9.08], "O30": [1.7, 6.27, 11.18], "O52": [10.1, 6.68, 10.1], "O62": [6.99, 9.08, -0.77], "O66": [10.49, 5.68, 1.53], "O67": [4.15, 7.29, 9.78], "O70": [10.18, 9.28, 9.76], "Sn92": [0.8, 7.96, 10.35], "Sn95": [8.54, 8.07, 10.21], "Sn105": [12.22, 5.15, 0.82], "Cu106": [5.76, 6.59, 9.0]}}, {"charge": "−1", "unpaired_electrons": 0, "carriers": "some spread over the cell", "bonds_of_the_added_Cu": "O at 1.90, O at 1.92 Å", "other_minima": [{"uncorrected_energy_over_this_in_hse06_ev": 0.14, "unpaired_electrons": 0}, {"uncorrected_energy_over_this_in_hse06_ev": 0.26, "unpaired_electrons": 0}], "unpaired_electrons_tried_in_either_method": [0], "starts": {"HSE06": 3, "r²SCAN": 19}, "largest_force_ev_per_angstrom": 0.012, "relaxed_positions_of_atoms_that_moved_over_0.15_angstrom": {"O9": [5.39, 4.47, 10.81], "O14": [4.85, 7.04, 1.09], "O24": [7.37, 5.59, 9.09], "O30": [1.71, 6.27, 11.19], "O52": [10.12, 6.67, 10.12], "O66": [10.5, 5.68, 1.55], "O67": [4.15, 7.29, 9.78], "O70": [10.19, 9.27, 9.75], "Sn77": [5.16, 8.8, -0.06], "Sn92": [0.82, 7.96, 10.35], "Sn95": [8.55, 8.05, 10.2], "Sn105": [12.22, 5.15, 0.83], "Cu106": [5.76, 6.6, 8.99]}}]}